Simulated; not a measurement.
{"formula": "AcMg2TaN4", "space_group": "Pmn2_1", "property": "spin–orbit splittings at the band edges", "method": {"name": "r²SCAN with spin–orbit coupling", "program": "dft", "known_error": "In our tests on 11 semiconductors with no atom heavier than tellurium, r²SCAN's split-off energies were typically 5% under the measured ones (in Carrier and Wei, arXiv:cond-mat/0403409), while its gaps are usually too narrow, and its spin splittings have had only one test against measurement (Sakano et al., arXiv:1205.3005)."}, "notes": ["The bands, and so the gap, were made self-consistent with spin–orbit coupling, with no atom moved.", "Coordinates of k are in the reciprocal axes of the conventional cell.", "The remaining notes are on the crystal's structure and ground state.", "The gap in r²SCAN is typically 20 to 30% too narrow, by our tests."], "structure": {"cell": {"a": 7.595, "b": 5.827, "c": 5.576}, "sites": [["Mg", "4b", 0.2492, 0.171, 0], ["Ac", "2a", 0, 0.3091, 0.4876], ["Ta", "2a", 0, 0.7004, 0.0045], ["N", "2a", 0, 0.3647, 0.9615], ["N", "2a", 0, 0.7315, 0.3527], ["N", "4b", 0.2083, 0.842, 0.8681]], "relaxed_in": "r²SCAN", "starting_structure": "a calculated one from the Alexandria database"}, "values": {"r²SCAN_gap_without_the_coupling_eV": 2.41, "r²SCAN_gap_with_the_coupling_eV": 2.36, "valence_top_at": "near k = (0.02, 0.5, 0)", "conduction_bottom_at": "near k = (0.01, 0, 0)", "valence_spin_splitting_meV": 8, "valence_spin_splitting_coefficient_α_eV_Å": 0.22, "conduction_spin_splitting_meV": 3, "conduction_spin_splitting_coefficient_α_eV_Å": 0.18}, "ground_state": {"method": "r²SCAN", "program": "dft", "energy_above_hull_meV_per_atom": 6, "magnetic_order": "none"}, "notes_on_the_results": {"notes": ["Without the coupling, the valence edge at the zone-boundary point k = (0, 0.5, 0) has three levels within 288 meV. With it, the second pair of levels there lies 218 meV lower than the first, and the third 361 meV lower. The closest fit to one threefold level has a split-off energy of 168 meV. That doesn't count as a value, since without the coupling another level lies only 128 meV beyond them, and may be among those pairs.", "Without the coupling, the conduction edge isn't a threefold level that lies clear of the other bands, so it gets no split-off energy.", "Spins at the valence edge: the band's two branches lie 7.6 meV apart. The edge lies 0.017 Å⁻¹ from the zone-boundary point k = (0, 0.5, 0), where time reversal makes them meet, and 1.8 meV higher than the band there. Near that point they part by 2αk, with a linear coefficient α of 0.22 eV Å along [1 0 0] and next to nothing across it. The spins keep mostly to one axis, along [0 1 0]. Their component along it makes up 99% of their squared length, with each direction of k weighted by its splitting squared. Rashba's pattern makes up 42% of the spins' squared length, with the same weights.", "Spins at the conduction edge: the band's two branches lie 3.1 meV apart. The edge lies 0.009 Å⁻¹ from Γ, where time reversal makes them meet, and under 1 meV lower than the band there. Near Γ they part by 2αk, with a linear coefficient α of 0.18 eV Å along [1 0 0] and next to nothing across it. The spins keep mostly to one axis, along [0 1 0]. Their component along it makes up 96% of their squared length, with each direction of k weighted by its splitting squared. Rashba's pattern makes up 71% of the spins' squared length, with the same weights."]}, "run_times": {"this_property": ["r²SCAN+SOC single point with band energies (16 atoms, 36 k-points, with a search for the band edges over many further k-points): 3.0 min on 16 vCPUs (AMD EPYC)."]}}